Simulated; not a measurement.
{"formula": "V(BF4)2", "space_group": "C2/m", "property": "effective masses", "method": {"name": "r²SCAN+U+rVV10 without spin–orbit coupling or phonons, as the bare bands' conductivity masses, averaged over each edge's carriers at 300 K", "program": "The DFT code and BoltzTraP2 26.3.1"}, "notes": ["A carrier's mass is the harmonic mean over directions.", "The distance to the next band is the least at one k-point, among the states within 0.1 eV of the edge.", "A density-of-states mass is that of one band with both spins which would hold as many carriers.", "The moments are held in their order, which a real crystal may have lost at 300 K. Another order, even of nearly the same energy, can halve or double a heavy mass.", "Values are capped at 50 mₑ. A heavier mass is only rough, and the interpolation's noise can make it far too light.", "These masses can depend strongly on the U, and with the same U two codes differed by a quarter in one of our tests. Real carriers in such a crystal may hop as small polarons, which are left out.", "Coordinates of k are in the reciprocal axes of the conventional cell.", "The remaining notes are on the crystal's structure and ground state.", "In our tests on five chlorides and bromides, the gap in r²SCAN with a U was up to 1.5 eV too narrow. We have tested no fluoride, whose gap may be several eV too narrow.", "r²SCAN+U+rVV10 can choose the wrong magnetic order, or give one to a crystal that really has none."], "caution": "Some of these results are doubtful; see the notes after them.", "values": {"electron_mass_mₑ": "over 50", "electron_masses_by_direction_mₑ": {"at 6° from a": "over 50", "along b": "over 50", "at 6° from the normal to the ab plane": "over 50"}, "electron_density_of_states_mass_mₑ": 28, "effective_density_of_conduction_states_at_300_K_per_cm3": 3.8e+21, "conduction_bottom_at": "zone-boundary point k = (0, 0, 0.5)", "distance_to_the_next_conduction_band_of_its_spin_eV": 0.14, "distance_to_the_conduction_bottom_of_the_other_spin_eV": 0.93, "hole_mass_mₑ": 49, "hole_masses_by_direction_mₑ": {"at 7° from the normal to the ab plane": 24, "at 7° from a": "over 50", "along b": "over 50"}, "hole_density_of_states_mass_mₑ": 15, "effective_density_of_valence_states_at_300_K_per_cm3": 1.4e+21, "valence_top_at": "zone-boundary point k = (1, 0, 0)", "distance_to_the_next_valence_band_of_its_spin_eV": 0.02, "distance_to_the_valence_top_of_the_other_spin_eV": "over 3"}, "structure": {"cell": {"a": 9.36, "b": 5.703, "c": 4.84, "beta": 102.56}, "sites": [["V", "2a", 0, 0, 0], ["B", "4i", 0.1997, 0, 0.6707], ["F", "4i", 0.1616, 0, 0.3708], ["F", "4i", 0.3462, 0, 0.7625], ["F", "8j", 0.13, 0.1951, 0.7719]], "relaxed_in": "r²SCAN+U+rVV10 (U = 1 eV on V)", "starting_structure": "a calculated one from the Alexandria database"}, "ground_state": {"method": "r²SCAN+U+rVV10", "program": "dft", "energy_above_hull_meV_per_atom": 37, "magnetic_order": "ferromagnetic", "kind_of_order_is_decided_in_this_method": false}, "notes_on_the_results": {"notes": ["Electrons, whose edge lies at the zone-boundary point k = (0, 0, 0.5): 100 mₑ at 6° from a, 150 along b and 280 at 6° from the normal to the ab plane, with a harmonic mean of 150. Their density-of-states mass, that of one band with both spins which would hold as many carriers as all their valleys do, is 28.4 mₑ. At the edge's own wavevector, the next band of its spin lies 0.22 eV higher. Among the states within 0.1 eV of the edge, that vertical distance falls to about 0.14 eV. The other spin's edge lies about 0.93 eV higher.", "Holes, whose edge lies at the zone-boundary point k = (1, 0, 0): 24.3 mₑ at 7° from the normal to the ab plane, 87 at 7° from a and 120 along b, with a harmonic mean of 49.0. Their density-of-states mass, that of one band with both spins which would hold as many carriers as all their valleys do, is 14.8 mₑ. At the edge's own wavevector, the next band of its spin lies 0.19 eV lower. Among the states within 0.1 eV of the edge, that vertical distance falls to about 0.02 eV. The other spin's edge lies about 4.29 eV lower.", "The remaining notes are on the crystal's structure and ground state.", "The crystal's relaxation moved far from the starting structure.", "The crystal lies 37 meV per atom above another structure of this formula, one built by analogy with a form of HgB₂F₈, in space group C2/c.", "The magnetic order is undecided, since the lowest states are too close to rank with confidence."], "on_the_method": {"known_error": "We have no test on magnets or on bands as narrow as its electrons' and holes', whose masses depend strongly on the functional and the U, and whose real carriers often hop as small polarons."}}, "run_times": {"this_property": ["r²SCAN+U+rVV10 single point with band energies, 5 runs (11 atoms, 336 k-points, spin-polarised): from 10 s (bands at 40 k-points) to 28 s (bands at 320 k-points) on 16 vCPUs (AMD EPYC), summing to 82 s.", "BoltzTraP2, band interpolation and Boltzmann transport (11 atoms, 5 bands, 129 irreducible k-points): 6 s on 4 vCPUs (AMD EPYC).", "Together these used 22 vCPU-minutes."]}}